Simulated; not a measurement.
{"formula": "Cu3AmS3", "space_group": "P-31m", "property": "orbital make-up of the electronic states", "method": {"name": "r²SCAN, with Löwdin's projections of the states", "program": "our DFT code", "known_error": "In our tests on 61 crystals, our DFT code and VASP agreed within 0.05 eV on a centre and 1 point on a share nine times in ten, but another choice of orbitals often changes a share by 10 to 60% of itself, and typically moves a centre by 0.1 eV, or by 0.3 for an early metal's d and 0.7 for a metal's p."}, "notes": ["Our DFT code projects the states on free atoms' orbitals, made orthogonal by Löwdin's method, and our own script averages over energy, so counts and shares are approximate.", "A shell's centre is the mean energy of the middle 80% of its filled states, over all its element's atoms, and its marks are the means around their 10% and 90% points. Its count includes its share of the bonds, so a formally empty shell has one too.", "Energies are from the Fermi level, and states are counted down to −12 eV, or −17 for Am 6d and S 3p. A shell may have gaps between its marks, so its centre is a mean and needn't be a level. Weight in a distant band can pull a mark far out, and the centre too.", "In reality the 5f states of Am are much changed by spin–orbit coupling and by correlation, which are left out, so their figures are only a rough guide.", "Densities of states are of both spins, and are converged to about 5%, except beside narrow peaks and in dips. Those at the Fermi level are averaged over about 0.1 eV, so beside a steep edge they take in its tail.", "The rest of the states lies in shells that aren't named, such as most elements' outer s, or in no orbital, as between the atoms. Most metals' empty p shells aren't projected on, so their neighbours' counts and shares take in part of that weight.", "The d shell of Am is wide enough to take in part of the neighbours' states, so its weight in the filled states and at the Fermi level can be too high.", "The remaining notes are on the crystal's structure and ground state.", "Nearly all the compounds of Am from which the hull is built are copies of like elements' compounds, so a missing competing phase is likelier than usual.", "A partly filled 5f shell has several states in r²SCAN, and a calculation can end in one that is up to 0.1 eV per atom above the lowest, with another gap and another ranking of the magnetic orders. In our tests against measurement, r²SCAN bound trivalent americium too weakly, by about 0.8 eV for each Am atom, and tetravalent by 0.4. So it can make americium divalent where it really isn't.", "The ground state's moments on americium are the spins alone, without the orbital moments that spin–orbit coupling brings. In trivalent americium, the usual kind, the orbital moment cancels the spin, so americium may really have no moment.", "r²SCAN puts the filled 5f levels of americium too high and the empty ones too low, which can close a gap, and then makes its magnetic order unreliable.", "r²SCAN can give a metal moments that are too large, or that the real one lacks, and can choose the wrong order."], "structure": {"cell": {"a": 6.671, "c": 6.553}, "sites": [["Cu", "6k", 0.3373, 0, 0.3739], ["Am", "2c", "1/3", "2/3", 0], ["S", "6k", 0.3321, 0, 0.738]], "relaxed_in": "r²SCAN", "starting_structure": "a guess, made by putting other elements into another crystal's structure, with its cell estimated from like compounds, by learned potentials and a fit to DFT's volumes"}, "values": {"filled_shells": {"Cu 3d": {"electrons_per_atom": 9.7, "centre_eV": -2.42, "lower_mark_eV": -4.3, "upper_mark_eV": -1.1}, "Am 6d": {"electrons_per_atom": 2.1, "centre_eV": null, "lower_mark_eV": null, "upper_mark_eV": -1.1}, "Am 5f": {"electrons_per_atom": 6.6, "centre_eV": -0.66, "lower_mark_eV": -1.5, "upper_mark_eV": -0.2}, "S 3p": {"electrons_per_atom": 4.7, "centre_eV": -4.21, "lower_mark_eV": -6.0, "upper_mark_eV": -0.9}}, "states_at_the_fermi_level_per_eV_per_atom": 0.51, "mean_states_per_eV_per_atom_in_ranges_from_the_fermi_level": {"−1.5 to 0 eV": 1.31, "−0.3 to 0 eV": 0.69, "0 to 0.3 eV": 0.34, "0 to 1.5 eV": 0.095}, "shares_at_the_fermi_level_percent": {"Am 5f": 53, "S 3p": 23, "Cu 3d": 18, "Am 6d": 2, "the rest": 4}, "states_at_the_fermi_level_per_eV_per_atom_of_its_element": {"Cu 3d": 0.21, "Am 6d": 0.086, "Am 5f": 1.9, "S 3p": 0.28}}, "ground_state": {"method": "r²SCAN", "program": "our DFT code", "energy_above_hull_meV_per_atom": 0, "magnetic_order": "ferromagnetic"}, "notes_on_the_results": {"notes": ["Part of Am 6d lies far down, among the s bands, which pull its lower mark down to −13.9 eV, and can pull its centre too, which comes out at −5.28 eV, so neither is given as a value.", "Within 1.5 eV of the Fermi level the density of states, per eV and atom and averaged over about 0.1 eV, is highest (2.51) at −0.60 eV. It stays above half of that from −1.13 to −0.43 eV. Within 1.5 eV of the Fermi level it is lowest (0.000) at +1.20 eV."]}, "run_times": {"this_property": ["Our DFT code, r²SCAN single point with density of states (14 atoms, 6×6×6 k-mesh, 1,440-point k-mesh for the density of states, spin-polarised): 93 s on 16 vCPUs (Intel Xeon)."]}}